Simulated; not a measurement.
{"formula": "Nb2CrSi2", "space_group": "P4/mbm", "property": "magnetic ground state among collinear orders", "method": {"name": "r²SCAN", "program": "dft", "known_error": "On metals of V to Ni other than oxides and halides in our tests, it told rightly whether a magnet has a net moment or is an antiferromagnet in 82 of 96, made strong magnets' net moments 14% too large on average, and gave moments to 13 of 22 that have no magnetic order. Its competing phases and elements may have used any of our builds. Put on one zero, their energies agreed within 0.13 meV per atom in nine of ten, but about one magnetic run in fifty ended in another state."}, "notes": ["The moments are spins alone, and a site's is that within a sphere whose radius is about 0.4 of its atom's shortest bond.", "The polarisation is averaged over about 0.1 eV.", "Moments that are too large can reverse the polarisation's sign, as they do in iron.", "r²SCAN puts the magnetic metals Cr, Fe and Co too low in energy beside many of their compounds, so one that has been made can seem unstable, most of all where that element is among its competing phases.", "In our tests r²SCAN made most magnetic metals' net moments too large, a few by over half. A weak moment can be several times too large, and even a large one may not be real."], "caution": "Some of these results are doubtful; see the notes after them.", "values": {"magnetic_order": "ferromagnetic", "kind_of_order_is_decided_in_this_method": true, "net_moment_μB_per_formula_unit": 2.4, "magnetisation_T": 0.37, "site_moments_μB": {"Nb": -0.19, "Cr": 2.76}, "spin_polarisation_at_fermi_level_percent": 61, "list_of_orders": [{"order": "parallel spins", "energy_meV_per_magnetic_atom": 0}, {"order": "spins opposed in none of the Cr–Cr pairs at 3.57 Å, half at 4.59 Å and all at 6.50 Å", "energy_meV_per_magnetic_atom": 47}, {"order": "spins opposed in none of the Cr–Cr pairs at 3.57 Å, half at 4.59 Å and half at 6.50 Å", "energy_meV_per_magnetic_atom": 52}, {"order": "spins opposed in all of the Cr–Cr pairs at 3.57 Å, all at 4.59 Å and none at 6.50 Å", "energy_meV_per_magnetic_atom": 60}]}, "structure": {"cell": {"a": 6.498, "c": 3.575}, "sites": [["Nb", "4g", 0.1715, 0.6715, 0], ["Cr", "2b", 0, 0, 0.5], ["Si", "4h", 0.3705, 0.8705, 0.5]], "relaxed_in": "r²SCAN", "starting_structure": "a calculated one from the Alexandria database"}, "ground_state": {"method": "r²SCAN", "program": "dft", "energy_above_hull_meV_per_atom": 21}, "notes_on_the_results": {"notes": ["By their coarse meshes of k-points, the list's energies can be several meV off.", "This is the lowest state found from ten collinear starts. The list's distances and energies, per Cr, are from rougher runs with fewer k-points, on the structure relaxed from parallel spins. With the two compared states relaxed and with the full k-points, the best other state lies 41 meV per Cr higher. The list leaves out further states, from +66 up."]}}